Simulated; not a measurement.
{"formula": "Ca2BiO2(AsO4)", "space_group": "Cmc2_1", "property": "shifts of the vibrations at Γ with pressure", "method": {"name": "harmonic modes at Γ, from force constants by perturbation theory in r²SCAN, in cells with 2% less and more volume, with the shape and atoms relaxed", "program": "The DFT code, with our own scripts for the modes and their slopes", "known_error": "In our tests on 14 insulators without moments, half of 62 measured slopes, all under 10 cm⁻¹ per GPa, were met within 0.4, and nine in ten within 1.1."}, "notes": ["A Grüneisen parameter is −d ln ν/d ln V, and a slope is that times the frequency over the bulk modulus, both at zero pressure and 0 K.", "In our tests, two codes' Grüneisen parameters differed by up to 0.15 for lines above 170 cm⁻¹, and mostly by up to 0.4 for those from 90 to 150, and none under 90 was compared. For a line near 90 cm⁻¹ that pressure softens fast, they were −5.9 and −4.4.", "Polar modes are taken at their transverse frequencies.", "The vibrations are calculated without spin–orbit coupling, which can shift them with such heavy atoms.", "The remaining notes are on the crystal's structure and ground state.", "With spin–orbit coupling a gap in r²SCAN is usually too narrow, so it needn't be nearer the real one than the gap without."], "caution": "Some of these results are doubtful; see the notes after them.", "values": {"highest_mode_slope_cm-1_per_GPa": 4.3, "highest_mode_gruneisen_parameter": 0.34, "least_gruneisen_parameter_of_modes_from_50_cm-1": null, "modes": [{"frequency_cm-1": 70, "symmetry": "A2", "allowed_in": "Raman", "gruneisen_parameter": -0.1, "slope_cm-1_per_GPa": -0.1, "kinetic_energy_and_motion": "Bi 72%"}, {"frequency_cm-1": 80, "symmetry": "A1", "allowed_in": "Raman and infrared", "gruneisen_parameter": 1.5, "slope_cm-1_per_GPa": 1.8, "kinetic_energy_and_motion": "Bi 44%, O 27%, As 22%"}, {"frequency_cm-1": 91, "symmetry": "B1", "allowed_in": "Raman and infrared", "gruneisen_parameter": 1.4, "slope_cm-1_per_GPa": 2.0, "kinetic_energy_and_motion": "Bi 34%, O 32%, As 24%"}, {"frequency_cm-1": 101, "symmetry": "B2", "allowed_in": "Raman and infrared", "gruneisen_parameter": 1.7, "slope_cm-1_per_GPa": 2.6, "kinetic_energy_and_motion": "Bi 46%, As 24%, O 19%"}, {"frequency_cm-1": 119, "symmetry": "A2", "allowed_in": "Raman", "gruneisen_parameter": 0.2, "slope_cm-1_per_GPa": 0.3, "kinetic_energy_and_motion": "As 34%, O 33%, Bi 19%"}, {"frequency_cm-1": 123, "symmetry": "B2", "allowed_in": "Raman and infrared", "gruneisen_parameter": 2.6, "slope_cm-1_per_GPa": 4.7, "kinetic_energy_and_motion": "As 33%, Ca 28%, O 24%; shifts AsO₄ groups"}, {"frequency_cm-1": 124, "symmetry": "A1", "allowed_in": "Raman and infrared", "gruneisen_parameter": 0.5, "slope_cm-1_per_GPa": 1.0, "kinetic_energy_and_motion": "As 41%, O 38%; shifts AsO₄ groups"}, {"frequency_cm-1": 131, "symmetry": "B1", "allowed_in": "Raman and infrared", "gruneisen_parameter": 1.5, "slope_cm-1_per_GPa": 3.0, "kinetic_energy_and_motion": "Ca 68%, O 32%"}, {"frequency_cm-1": 138, "symmetry": "A2", "allowed_in": "Raman", "gruneisen_parameter": 1.2, "slope_cm-1_per_GPa": 2.5, "kinetic_energy_and_motion": "O 78%; turns AsO₄ groups"}, {"frequency_cm-1": 139, "symmetry": "A1", "allowed_in": "Raman and infrared", "gruneisen_parameter": 0.7, "slope_cm-1_per_GPa": 1.4, "kinetic_energy_and_motion": "Bi 81%"}, {"frequency_cm-1": 146, "symmetry": "A2", "allowed_in": "Raman", "gruneisen_parameter": 3.1, "slope_cm-1_per_GPa": 6.9, "kinetic_energy_and_motion": "Ca 67%, O 21%"}, {"frequency_cm-1": 149, "symmetry": "B2", "allowed_in": "Raman and infrared", "gruneisen_parameter": 0.3, "slope_cm-1_per_GPa": 0.7, "kinetic_energy_and_motion": "Bi 74%"}, {"frequency_cm-1": 152, "symmetry": "A1", "allowed_in": "Raman and infrared", "gruneisen_parameter": null, "slope_cm-1_per_GPa": null, "kinetic_energy_and_motion": "O 64%, Ca 21%"}, {"frequency_cm-1": 158, "symmetry": "B1", "allowed_in": "Raman and infrared", "gruneisen_parameter": 1.1, "slope_cm-1_per_GPa": 2.5, "kinetic_energy_and_motion": "Ca 51%, O 48%"}, {"frequency_cm-1": 177, "symmetry": "B1", "allowed_in": "Raman and infrared", "gruneisen_parameter": null, "slope_cm-1_per_GPa": null, "kinetic_energy_and_motion": "O 51%, Ca 33%"}, {"frequency_cm-1": 177, "symmetry": "B2", "allowed_in": "Raman and infrared", "gruneisen_parameter": 1.6, "slope_cm-1_per_GPa": 4.3, "kinetic_energy_and_motion": "Ca 56%, As 23%, O 20%"}, {"frequency_cm-1": 181, "symmetry": "A2", "allowed_in": "Raman", "gruneisen_parameter": 0.41, "slope_cm-1_per_GPa": 1.1, "kinetic_energy_and_motion": "O 54%, Ca 45%"}, {"frequency_cm-1": 193, "symmetry": "A1", "allowed_in": "Raman and infrared", "gruneisen_parameter": 2.29, "slope_cm-1_per_GPa": 6.7, "kinetic_energy_and_motion": "Ca 45%, O 42%"}, {"frequency_cm-1": 214, "symmetry": "A1", "allowed_in": "Raman and infrared", "gruneisen_parameter": 1.35, "slope_cm-1_per_GPa": 4.4, "kinetic_energy_and_motion": "Ca 65%, O 26%"}, {"frequency_cm-1": 217, "symmetry": "A2", "allowed_in": "Raman", "gruneisen_parameter": 1.44, "slope_cm-1_per_GPa": 4.7, "kinetic_energy_and_motion": "O 47%, Ca 45%"}, {"frequency_cm-1": 220, "symmetry": "B2", "allowed_in": "Raman and infrared", "gruneisen_parameter": 2.28, "slope_cm-1_per_GPa": 7.6, "kinetic_energy_and_motion": "O 96%; turns AsO₄ groups"}, {"frequency_cm-1": 228, "symmetry": "B1", "allowed_in": "Raman and infrared", "gruneisen_parameter": 0.83, "slope_cm-1_per_GPa": 2.9, "kinetic_energy_and_motion": "O 81%, Ca 17%; turns AsO₄ groups"}, {"frequency_cm-1": 233, "symmetry": "A2", "allowed_in": "Raman", "gruneisen_parameter": 1.72, "slope_cm-1_per_GPa": 6.0, "kinetic_energy_and_motion": "Ca 74%, O 25%"}, {"frequency_cm-1": 247, "symmetry": "B2", "allowed_in": "Raman and infrared", "gruneisen_parameter": 1.09, "slope_cm-1_per_GPa": 4.1, "kinetic_energy_and_motion": "Ca 79%"}, {"frequency_cm-1": 265, "symmetry": "B2", "allowed_in": "Raman and infrared", "gruneisen_parameter": 0.84, "slope_cm-1_per_GPa": 3.4, "kinetic_energy_and_motion": "Ca 83%"}, {"frequency_cm-1": 270, "symmetry": "B1", "allowed_in": "Raman and infrared", "gruneisen_parameter": 1.82, "slope_cm-1_per_GPa": 7.4, "kinetic_energy_and_motion": "Ca 66%, O 25%"}, {"frequency_cm-1": 272, "symmetry": "A1", "allowed_in": "Raman and infrared", "gruneisen_parameter": 0.73, "slope_cm-1_per_GPa": 3.0, "kinetic_energy_and_motion": "O 89%; stretches Bi–O"}, {"frequency_cm-1": 287, "symmetry": "A1", "allowed_in": "Raman and infrared", "gruneisen_parameter": 0.81, "slope_cm-1_per_GPa": 3.5, "kinetic_energy_and_motion": "Ca 60%, O 35%"}, {"frequency_cm-1": 295, "symmetry": "B1", "allowed_in": "Raman and infrared", "gruneisen_parameter": 1.99, "slope_cm-1_per_GPa": 8.9, "kinetic_energy_and_motion": "O 67%, Ca 30%"}, {"frequency_cm-1": 303, "symmetry": "B2", "allowed_in": "Raman and infrared", "gruneisen_parameter": 0.51, "slope_cm-1_per_GPa": 2.4, "kinetic_energy_and_motion": "O 96%; bends AsO₄ groups"}, {"frequency_cm-1": 306, "symmetry": "A1", "allowed_in": "Raman and infrared", "gruneisen_parameter": 0.99, "slope_cm-1_per_GPa": 4.6, "kinetic_energy_and_motion": "O 74%, Ca 22%"}, {"frequency_cm-1": 312, "symmetry": "A2", "allowed_in": "Raman", "gruneisen_parameter": 1.16, "slope_cm-1_per_GPa": 5.5, "kinetic_energy_and_motion": "O 84%, Ca 16%; stretches Bi–O"}, {"frequency_cm-1": 335, "symmetry": "A1", "allowed_in": "Raman and infrared", "gruneisen_parameter": 1.48, "slope_cm-1_per_GPa": 7.5, "kinetic_energy_and_motion": "O 77%, Ca 22%"}, {"frequency_cm-1": 356, "symmetry": "A2", "allowed_in": "Raman", "gruneisen_parameter": 0.73, "slope_cm-1_per_GPa": 3.9, "kinetic_energy_and_motion": "O 95%"}, {"frequency_cm-1": 364, "symmetry": "B2", "allowed_in": "Raman and infrared", "gruneisen_parameter": 0.45, "slope_cm-1_per_GPa": 2.5, "kinetic_energy_and_motion": "O 72%, As 22%; bends AsO₄ groups"}, {"frequency_cm-1": 369, "symmetry": "A1", "allowed_in": "Raman and infrared", "gruneisen_parameter": -0.02, "slope_cm-1_per_GPa": -0.1, "kinetic_energy_and_motion": "O 76%, As 19%; bends AsO₄ groups"}, {"frequency_cm-1": 369, "symmetry": "B1", "allowed_in": "Raman and infrared", "gruneisen_parameter": 0.65, "slope_cm-1_per_GPa": 3.6, "kinetic_energy_and_motion": "O 93%; bends AsO₄ groups"}, {"frequency_cm-1": 374, "symmetry": "A2", "allowed_in": "Raman", "gruneisen_parameter": 0.8, "slope_cm-1_per_GPa": 4.5, "kinetic_energy_and_motion": "O 94%; bends AsO₄ groups"}, {"frequency_cm-1": 376, "symmetry": "B1", "allowed_in": "Raman and infrared", "gruneisen_parameter": 0.56, "slope_cm-1_per_GPa": 3.2, "kinetic_energy_and_motion": "O 90%; bends AsO₄ groups"}, {"frequency_cm-1": 401, "symmetry": "B1", "allowed_in": "Raman and infrared", "gruneisen_parameter": 0.25, "slope_cm-1_per_GPa": 1.5, "kinetic_energy_and_motion": "O 90%; stretches Bi–O"}, {"frequency_cm-1": 417, "symmetry": "A1", "allowed_in": "Raman and infrared", "gruneisen_parameter": 0.55, "slope_cm-1_per_GPa": 3.5, "kinetic_energy_and_motion": "O 74%, As 25%; bends AsO₄ groups"}, {"frequency_cm-1": 429, "symmetry": "B2", "allowed_in": "Raman and infrared", "gruneisen_parameter": 0.65, "slope_cm-1_per_GPa": 4.2, "kinetic_energy_and_motion": "O 78%; bends AsO₄ groups"}, {"frequency_cm-1": 435, "symmetry": "A2", "allowed_in": "Raman", "gruneisen_parameter": 0.04, "slope_cm-1_per_GPa": 0.3, "kinetic_energy_and_motion": "O 83%; bends AsO₄ groups"}, {"frequency_cm-1": 447, "symmetry": "B2", "allowed_in": "Raman and infrared", "gruneisen_parameter": 0.76, "slope_cm-1_per_GPa": 5.1, "kinetic_energy_and_motion": "O 93%"}, {"frequency_cm-1": 477, "symmetry": "B2", "allowed_in": "Raman and infrared", "gruneisen_parameter": 0.82, "slope_cm-1_per_GPa": 5.9, "kinetic_energy_and_motion": "O 93%"}, {"frequency_cm-1": 479, "symmetry": "B1", "allowed_in": "Raman and infrared", "gruneisen_parameter": 0.45, "slope_cm-1_per_GPa": 3.3, "kinetic_energy_and_motion": "O 89%"}, {"frequency_cm-1": 495, "symmetry": "A2", "allowed_in": "Raman", "gruneisen_parameter": 0.8, "slope_cm-1_per_GPa": 6.0, "kinetic_energy_and_motion": "O 97%; stretches Bi–O"}, {"frequency_cm-1": 534, "symmetry": "A1", "allowed_in": "Raman and infrared", "gruneisen_parameter": 0.63, "slope_cm-1_per_GPa": 5.0, "kinetic_energy_and_motion": "O 96%; stretches Bi–O"}, {"frequency_cm-1": 568, "symmetry": "B2", "allowed_in": "Raman and infrared", "gruneisen_parameter": 0.34, "slope_cm-1_per_GPa": 2.9, "kinetic_energy_and_motion": "O 97%; stretches Bi–O"}, {"frequency_cm-1": 773, "symmetry": "B2", "allowed_in": "Raman and infrared", "gruneisen_parameter": 0.28, "slope_cm-1_per_GPa": 3.3, "kinetic_energy_and_motion": "O 82%, As 18%; stretches As–O antisymmetrically"}, {"frequency_cm-1": 797, "symmetry": "A1", "allowed_in": "Raman and infrared", "gruneisen_parameter": 0.31, "slope_cm-1_per_GPa": 3.8, "kinetic_energy_and_motion": "O 82%, As 18%; stretches As–O antisymmetrically"}, {"frequency_cm-1": 798, "symmetry": "B1", "allowed_in": "Raman and infrared", "gruneisen_parameter": 0.26, "slope_cm-1_per_GPa": 3.2, "kinetic_energy_and_motion": "O 81%, As 19%; stretches As–O antisymmetrically"}, {"frequency_cm-1": 808, "symmetry": "A1", "allowed_in": "Raman and infrared", "gruneisen_parameter": 0.38, "slope_cm-1_per_GPa": 4.6, "kinetic_energy_and_motion": "O 81%, As 19%; stretches As–O antisymmetrically"}, {"frequency_cm-1": 811, "symmetry": "B2", "allowed_in": "Raman and infrared", "gruneisen_parameter": 0.29, "slope_cm-1_per_GPa": 3.6, "kinetic_energy_and_motion": "O 97%; stretches As–O"}, {"frequency_cm-1": 813, "symmetry": "A1", "allowed_in": "Raman and infrared", "gruneisen_parameter": 0.24, "slope_cm-1_per_GPa": 2.9, "kinetic_energy_and_motion": "O 96%; stretches As–O"}, {"frequency_cm-1": 824, "symmetry": "A2", "allowed_in": "Raman", "gruneisen_parameter": 0.23, "slope_cm-1_per_GPa": 2.9, "kinetic_energy_and_motion": "O 79%, As 21%; stretches As–O antisymmetrically"}, {"frequency_cm-1": 826, "symmetry": "B2", "allowed_in": "Raman and infrared", "gruneisen_parameter": 0.34, "slope_cm-1_per_GPa": 4.3, "kinetic_energy_and_motion": "O 81%, As 19%; stretches As–O antisymmetrically"}], "bulk_modulus_GPa": 66, "percent_change_of_axes_for_1_percent_of_volume": {"a": 0.31, "b": 0.59, "c": 0.09}}, "structure": {"cell": {"a": 8.872, "b": 11.927, "c": 5.553}, "sites": [["Ca", "8b", 0.1973, 0.1061, 0], ["Bi", "4a", 0, 0.4099, 0.0096], ["As", "4a", 0, 0.1821, 0.4561], ["O", "4a", 0, 0.0522, 0.3276], ["O", "4a", 0, 0.1823, 0.7599], ["O", "8b", 0.1523, 0.4977, 0.7498], ["O", "8b", 0.1566, 0.2447, 0.344]], "relaxed_in": "r²SCAN", "starting_structure": "a measured one from the Crystallography Open Database"}, "ground_state": {"method": "r²SCAN", "program": "dft", "energy_above_hull_meV_per_atom": 0, "magnetic_order": "none"}, "notes_on_the_results": {"notes": ["The lines at 152 and 177 cm⁻¹ move too unevenly on the two sides to have a single slope. Squeezing and stretching give Grüneisen parameters of 1.63 and 0.59 at 152 cm⁻¹; 2.16 and 1.03 at 177 cm⁻¹. Any other figure for such a line is the mean of the two sides', and counts as no value.", "A separate calculation of its harmonic spectrum, by frozen waves, found no imaginary mode at its own wavevectors.", "The remaining notes are on the crystal's structure and ground state.", "Without spin–orbit coupling, a wide gap in r²SCAN of an oxide of Bi is typically within about 10% of the measured edge of absorption."]}, "run_times": {"this_property": ["r²SCAN relaxation in a fixed cell, 6 runs (20 atoms, 175 k-points): from 31 s (3 steps) to 67 s (4 steps) on 16 vCPUs, summing to 4.2 min.", "r²SCAN DFPT Γ-point phonons with their ground state, 3 runs (20 atoms, 36 k-points): 31 to 71 s each on 16 vCPUs, summing to 2.6 min.", "Together these used 1.8 vCPU-hours."]}}